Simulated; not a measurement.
{"formula": "Na2AgCdBr6", "space_group": "P1", "property": "effective masses", "method": {"name": "r²SCAN+rVV10 without spin–orbit coupling or phonons, as the bare bands' conductivity masses, averaged over each edge's carriers at 300 K", "program": "The DFT code and BoltzTraP2 26.3.1"}, "notes": ["A carrier's mass is the harmonic mean over directions.", "The distance to the next band is the least at one k-point, among the states within 0.1 eV of the edge.", "The moments are held in their order, which a real crystal may have lost at 300 K. Another order, even of nearly the same energy, can halve or double a heavy mass.", "Values are capped at 50 mₑ. A heavier mass is only rough, and the interpolation's noise can make it far too light.", "The remaining notes are on the crystal's structure and ground state.", "r²SCAN+rVV10 can choose the wrong magnetic order, or give one to a crystal that really has none."], "caution": "Some of these results are doubtful; see the notes after them.", "structure": {"cell": {"a": 7.021, "b": 7.063, "c": 7.459, "alpha": 62.04, "beta": 89.67, "gamma": 63.16}, "sites": [["Na", "1a", 0, 0, 0], ["Na", "1a", 0.4946, 0.0119, 0.5042], ["Ag", "1a", 0.1915, 0.6078, 0.5815], ["Cd", "1a", 0.6913, 0.6092, 0.0884], ["Br", "1a", 0.0833, 0.4897, 0.3256], ["Br", "1a", 0.2991, 0.7531, 0.8097], ["Br", "1a", 0.4135, 0.7697, 0.319], ["Br", "1a", 0.5818, 0.0849, 0.84], ["Br", "1a", 0.7948, 0.1418, 0.2985], ["Br", "1a", 0.9209, 0.5033, 0.7967]], "relaxed_in": "r²SCAN+rVV10", "starting_structure": "a calculated one from the Alexandria database"}, "values": {"electron_mass_mₑ": 7.9, "electron_masses_by_direction_mₑ": {"at 13° from [11−1]": 3.9, "at 11° from [1−11]": 9.2, "at 24° from [1−1−1]": "over 50"}, "electron_density_of_states_mass_mₑ": 8.1, "effective_density_of_conduction_states_at_300_K_per_cm3": 5.8e+20, "distance_to_the_next_conduction_band_of_its_spin_eV": 2.72, "hole_mass_mₑ": 6.2, "hole_masses_by_direction_mₑ": {"at 8° from [11−1]": 4.0, "at 17° from [101]": 7.2, "at 21° from [1−10]": 11}, "hole_density_of_states_mass_mₑ": 8.0, "effective_density_of_valence_states_at_300_K_per_cm3": 5.7e+20, "distance_to_the_next_valence_band_of_its_spin_eV": 0.07}, "ground_state": {"method": "r²SCAN+rVV10", "program": "dft", "energy_above_hull_meV_per_atom": 57, "magnetic_order": "antiferromagnetic"}, "notes_on_the_results": {"notes": ["Electrons: 3.92 mₑ at 13° from [11−1], 9.20 at 11° from [1−11] and 60 at 24° from [1−1−1], with a harmonic mean of 7.89. Their density-of-states mass, with all bands and valleys, is 8.10 mₑ. At the edge's own wavevector, the next band of its spin lies 3.63 eV higher. Among the states within 0.1 eV of the edge, that vertical distance falls to about 2.72 eV.", "The gap of these bands, 0.36 eV, is well under HSE06's, 0.98, so their edges may be other states than the real ones, or have other shapes.", "The magnetic cell is twice as large as the crystal's primitive cell. That folds the bands, so the next band can be the same one, brought from another wavevector.", "The remaining notes are on the crystal's structure and ground state.", "In r²SCAN+rVV10, a gap as narrow as this crystal's is often half the real one, or less."], "on_the_method": {"known_error": "We have no test on magnets or on bands as narrow as its electrons' and holes', whose masses depend strongly on the functional, and whose real carriers often hop as small polarons."}}, "run_times": {"this_property": ["r²SCAN+rVV10 single point with band energies, 6 runs (20 atoms, 72 k-points, spin-polarised): from 15 s (bands at 1 k-point) to 3.5 min (bands at 320 k-points) on 16 vCPUs, summing to 7.2 min.", "BoltzTraP2, band interpolation and Boltzmann transport (20 atoms, 8 bands, 328 irreducible k-points): 7 s on 4 vCPUs (AMD EPYC).", "Together these used 1.9 vCPU-hours."]}}